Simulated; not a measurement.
{"series": "elimination from an adsorbed fragment, as the cover of the other sites changes (reaction: GeH₂* → Ge* + H₂(g); crystal: Ge; face: (001)-2×1; bridging neighbouring atoms of two dimers in one row (Ge and Ge))", "what_changes": "the cover of the other sites", "about": "These values are gathered from the members' own records, and the series may have further members that aren't given here. A pair of members is compared in the methods that have both. The methods disagree on it if two put it in opposite orders, each by more than any stated margin, and it's otherwise too close to tell if one is within that margin. Signs are counted likewise. A percentage is null where the mean size is within the margin. Agreement between methods doesn't show that they're right.", "quantities": [{"quantity": "the barrier from the lowest earlier minimum on the surface to the saddle, in eV", "methods_and_checks": [{"for": ["H"], "about": "Plane-wave PAW DFT on slabs in the DFT code, with no zero-point terms. A learned potential proposed the structures, r²SCAN+rVV10 converged them, and any other method is a single point on those. This sort of step hasn't been checked against measurements. Where 17 of our saddles' energies from the gas were set against experiments, mostly for small molecules on silicon and metals, r²SCAN+rVV10 was off by 0.38 eV on average (70% of their mean size), and too low in 16. On the same structures the error was 0.30 eV (55%) in rev-vdW-DF2, 0.28 eV (51%) in RPBE. RPBE has no dispersion term, so can put a state that dispersion binds, as it does a large adsorbed molecule, far too high. The methods' agreement is therefore also counted without it. A value “on a cluster” is a hybrid's on the slab, corrected to the named method on a cluster that is cut from it, and so isn't independent of that hybrid's."}, {"for": ["none"], "about": "Plane-wave PAW DFT on slabs in the DFT code, with no zero-point terms. A learned potential proposed the structures, r²SCAN+rVV10 converged them, and any other method is a single point on those. This sort of step hasn't been checked against measurements. Where 17 of our saddles' energies from the gas were set against experiments, mostly for small molecules on silicon and metals, r²SCAN+rVV10 was off by 0.38 eV on average (70% of their mean size), and too low in 16. On the same structures the error was 0.30 eV (55%) in rev-vdW-DF2, 0.28 eV (51%) in RPBE. RPBE has no dispersion term, so can put a state that dispersion binds, as it does a large adsorbed molecule, far too high. The methods' agreement is therefore also counted without it."}], "members": [{"member": "H", "r²SCAN+rVV10": 1.6, "CCSD(T) on a cluster": 1.78, "HSE06-D3(BJ)": 1.66, "rev-vdW-DF2": 1.43, "RPBE": 1.47, "ωB97M-V": 1.79}, {"member": "none", "note": "Its own record lists a doubt. In its lowest product a fragment is also bonded to a further atom of the surface, and other members may have missed such a form.", "r²SCAN+rVV10": 1.39, "HSE06-D3(BJ)": 1.4, "rev-vdW-DF2": 1.19, "RPBE": 1.24}], "agreement": {"margin": 0.03, "all methods but CCSD(T) on a cluster and RPBE": {"on_each_member's_sign": {"agree": 2, "disagree": 0}, "on_each_pair's_order": {"agree": 1, "disagree": 0}}, "all methods": {"on_each_member's_sign": {"agree": 2, "disagree": 0}, "on_each_pair's_order": {"agree": 1, "disagree": 0}}, "HSE06-D3(BJ) against r²SCAN+rVV10": {"on_each_member's_sign": {"agree": 2, "disagree": 0}, "on_each_pair's_order": {"agree": 1, "disagree": 0}, "mean_difference": 0.035, "mean_absolute_difference_as_percent_of_the_mean_size": 2.3, "mean_absolute_difference_in_changes_between_members_as_percent_of_their_mean_size": 23.8}, "rev-vdW-DF2 against r²SCAN+rVV10": {"on_each_member's_sign": {"agree": 2, "disagree": 0}, "on_each_pair's_order": {"agree": 1, "disagree": 0}, "mean_difference": -0.185, "mean_absolute_difference_as_percent_of_the_mean_size": 12.4, "mean_absolute_difference_in_changes_between_members_as_percent_of_their_mean_size": 14.3}, "RPBE against r²SCAN+rVV10": {"on_each_member's_sign": {"agree": 2, "disagree": 0}, "on_each_pair's_order": {"agree": 1, "disagree": 0}, "mean_difference": -0.14, "mean_absolute_difference_as_percent_of_the_mean_size": 9.4, "mean_absolute_difference_in_changes_between_members_as_percent_of_their_mean_size": 9.5}}}, {"quantity": "the largest rise on the whole way from the reactants to the products, any desorption included, in eV", "methods_and_checks": [{"for": ["H"], "about": "Plane-wave PAW DFT on slabs in the DFT code, with no zero-point terms. A learned potential proposed the structures, r²SCAN+rVV10 converged them, and any other method is a single point on those. This sort of step hasn't been checked against measurements. Where 17 of our saddles' energies from the gas were set against experiments, mostly for small molecules on silicon and metals, r²SCAN+rVV10 was off by 0.38 eV on average (70% of their mean size), and too low in 16. On the same structures the error was 0.30 eV (55%) in rev-vdW-DF2, 0.28 eV (51%) in RPBE. RPBE has no dispersion term, so can put a state that dispersion binds, as it does a large adsorbed molecule, far too high. The methods' agreement is therefore also counted without it. A value “on a cluster” is a hybrid's on the slab, corrected to the named method on a cluster that is cut from it, and so isn't independent of that hybrid's."}, {"for": ["none"], "about": "Plane-wave PAW DFT on slabs in the DFT code, with no zero-point terms. A learned potential proposed the structures, r²SCAN+rVV10 converged them, and any other method is a single point on those. This sort of step hasn't been checked against measurements. Where 17 of our saddles' energies from the gas were set against experiments, mostly for small molecules on silicon and metals, r²SCAN+rVV10 was off by 0.38 eV on average (70% of their mean size), and too low in 16. On the same structures the error was 0.30 eV (55%) in rev-vdW-DF2, 0.28 eV (51%) in RPBE. RPBE has no dispersion term, so can put a state that dispersion binds, as it does a large adsorbed molecule, far too high. The methods' agreement is therefore also counted without it."}], "members": [{"member": "H", "r²SCAN+rVV10": 1.6, "CCSD(T) on a cluster": 1.78, "HSE06-D3(BJ)": 1.66, "rev-vdW-DF2": 1.43, "RPBE": 1.47, "ωB97M-V": 1.79}, {"member": "none", "note": "Its own record lists a doubt. In its lowest product a fragment is also bonded to a further atom of the surface, and other members may have missed such a form.", "r²SCAN+rVV10": 1.39, "HSE06-D3(BJ)": 1.4, "rev-vdW-DF2": 1.19, "RPBE": 1.24}], "agreement": {"margin": 0.03, "all methods but CCSD(T) on a cluster and RPBE": {"on_each_member's_sign": {"agree": 2, "disagree": 0}, "on_each_pair's_order": {"agree": 1, "disagree": 0}}, "all methods": {"on_each_member's_sign": {"agree": 2, "disagree": 0}, "on_each_pair's_order": {"agree": 1, "disagree": 0}}, "HSE06-D3(BJ) against r²SCAN+rVV10": {"on_each_member's_sign": {"agree": 2, "disagree": 0}, "on_each_pair's_order": {"agree": 1, "disagree": 0}, "mean_difference": 0.035, "mean_absolute_difference_as_percent_of_the_mean_size": 2.3, "mean_absolute_difference_in_changes_between_members_as_percent_of_their_mean_size": 23.8}, "rev-vdW-DF2 against r²SCAN+rVV10": {"on_each_member's_sign": {"agree": 2, "disagree": 0}, "on_each_pair's_order": {"agree": 1, "disagree": 0}, "mean_difference": -0.185, "mean_absolute_difference_as_percent_of_the_mean_size": 12.4, "mean_absolute_difference_in_changes_between_members_as_percent_of_their_mean_size": 14.3}, "RPBE against r²SCAN+rVV10": {"on_each_member's_sign": {"agree": 2, "disagree": 0}, "on_each_pair's_order": {"agree": 1, "disagree": 0}, "mean_difference": -0.14, "mean_absolute_difference_as_percent_of_the_mean_size": 9.4, "mean_absolute_difference_in_changes_between_members_as_percent_of_their_mean_size": 9.5}}}]}